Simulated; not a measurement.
{"film": "organosilicate glass (SiCOH) with two methyl groups to three Si", "gas": "CH₄", "method": "Plane-wave PAW DFT in VASP 6.6.1, at Γ, in fixed periodic cells with one neutral molecule or atom of the gas. The learned potential PET-MAD-S 1.6, with D3, proposed the sites and paths, and chose the optimiser's steps. Any structure here was then relaxed on r²SCAN+rVV10's own forces, with a cutoff of 400 eV and VASP's standard PAW datasets for most non-metals. Those settings also gave the vibrations, and leave multiple bonds such as N₂'s about 1% too long. Energies are single points at those structures, with more accurate datasets and a cutoff of 600 eV, in r²SCAN+rVV10, rev-vdW-DF2, PBE0-D3(BJ) and r²SCAN. The last lacks long-range dispersion, and any of them may prefer another site or path than the first's. Spin is assumed to be absent. Energies have no zero-point or thermal term, unless they say so.", "cells": "The film is modelled by 5 periodic cells, with no surface, which were chosen from 12 for a low energy and a wide gap. Each was built from chosen groups, with no dangling bond, by Wooten, Winer and Weaire's bond switching on our own rough springs, at a chosen 1.45 g/cm³, so its chemistry is assumed, and a deposited film has more defects. The learned potential PET-MAD-S 1.6 then relaxed each, with or without a brief anneal, and kept whichever of 50 or more local disturbances lowered it, and r²SCAN+rVV10 relaxed it to zero stress. This case tried 5 of them, with their atoms relaxed again in VASP.", "check_against_measurements": "This case has no verdict of its own. r²SCAN+rVV10's medians, with zero-point energy, were compared with measurements by marks that were set beforehand. Plain, melt-quenched amorphous SiO₂ passes, against silica glass. For He, Ne, H₂, O₂, Ar and N₂ the barriers to diffusion are off by 0.11 eV (14%) on average, and the permeabilities, at 200 to 1,000 °C, by a factor of 5. With Kr too, the permeabilities' activation energies are off by 0.16 eV (19%). Ar's barriers are too high, and O₂'s and N₂'s too low. SiO₂ of ordinary density that was built by bond switching is too open: its permeabilities are about 30 times too high, and their activation energies just miss their mark of 25%. A looser set of four barriers to diffusion, whose real films may differ from these cells, is off by 44%, and misses its mark of 35%. He's in amorphous ZrSiO₄ is within 1%, and water's is too low by under 10% in SiO₂ and by about a quarter in porous SiCOH, but H₂'s in hydrogenated carbon is six times too high. Against membranes that probably have pores or defects, with no mark, the activation energies of He and H₂ in SiC:H are six to eight times too high, and in the most methylated SiCOH, He's is about 20% too high and CO₂'s a third of the measured one. So a deposited film may pass a gas far more easily than these cells do.", "known_errors": "These are of the barrier to permeation in r²SCAN+rVV10, with percentages of the values' mean size. A case's cells scatter by 0.42 eV (37%) on average, as a standard deviation, so a median of five is itself rough. In cells of 22 films, nearly all of light elements, eight k-points or single points in a second code (our DFT code) each moved it by under 0.01 eV (under 1%) on average. Relaxing at the final settings moved it by 0.02 eV (1%), mostly through one cell that fell by a fifth. In the learned potential, eight copies of the cell with one molecule lowered it by 0.04 eV (3%) on average, and by up to 0.12 eV, in the 20 that converged. A harder search from another seed gave the same value, to 0.03 eV, in 24 of 28 cells, a lower one in two, a higher one in one, and no path in one. ", "film_alone": {"atoms_in_a_cell": {"Si": 27, "C": 18, "O": 45, "H": 54}, "density_g_per_cm3": 1.61, "median_gap_at_Γ_eV": {"r²SCAN+rVV10": 6.12, "rev-vdW-DF2": 5.34, "PBE0-D3(BJ)": 7.88, "r²SCAN": 6.26}}, "definitions": "A cell's path is the lowest that was found on which the gas can go on without end, in any one direction, through the periodic film. A window is a narrow place between two voids, and a top is a maximum of the energy along a path. The barrier to permeation is the highest top's energy minus the free gas's, and is negative where the whole path lies below that. The barrier to diffusion is that top's energy minus the cell's lowest site's, for a gas that has come to equilibrium among the sites. The gas has to stay whole, with no new covalent bond, though it may bind to a metal's ion, and H₂O, NH₃, HF and H₂ to any cation. Nothing here includes pinholes, cracks, grain boundaries, pores wider than a cell or transport after a reaction, any of which can carry far more in a real film. The potential searched the windows, dropping any hop in which the gas reacts, and it alone shows that a path joins up. DFT converged those of its tops that could be the highest, and their rivals, and then relaxed to both sides of the highest. A ring is a loop of the film's bonds at that top. The gas is followed in straight lines from the top to the minima on both sides, and may cross the smallest ring well before or after the top, which counts only if that ring is still whole. A larger ring is also named if one was found around the gas at the top. A top's lowest vibration is taken for the one along the path, and is left out. The gas's vibrations are harmonic, with the film held. One whose force constant is negative or under 0.05 eV/Å² is listed as soft, and is raised to that wherever it's used. The film's strain energy is that of its atoms as they stand, with the gas taken away, minus the relaxed film's. Two of the film's atoms count as bonded up to 0.33 Å beyond their covalent radii's sum, but not a metal to a metal, Si or Ge, nor two cations that only share an edge. A bond is listed as broken or made only if their distance also changes by more than 0.5 Å.", "cells_with_a_value": 5, "doubts": ["Some of these results are doubtful; see the notes after them."], "median_barrier_to_permeation_eV": {"r²SCAN+rVV10": 0.13, "rev-vdW-DF2": 0.23, "PBE0-D3(BJ)": 0.15, "r²SCAN": 0.37}, "methods_with_dispersion_agree_on_that": {"on_the_sign": true, "spread_eV": 0.1, "as_a_percent_of_r²SCAN+rVV10's": 77}, "median_barrier_to_diffusion_eV": {"r²SCAN+rVV10": 0.4, "rev-vdW-DF2": 0.44, "PBE0-D3(BJ)": 0.41, "r²SCAN": 0.41}, "r²SCAN+rVV10's_medians_with_the_gas's_zero-point_energy_eV": {"permeation": 0.2, "diffusion": 0.42}, "rough_permeability": {"about": "By transition-state theory at each cell's highest top alone: (kT/h) × (q_top/q_gas) × exp(−E/kT) × L²/(3V) ÷ RT. E is the barrier to permeation with no zero-point energy, L the path's repeat and V the cell's volume. q_top is the partition function of the gas's vibrations there, less the lowest, and q_gas the free ideal gas's in a unit volume, both from the bottoms of their wells. Every method takes r²SCAN+rVV10's vibrations. For a dilute gas, the flux through a film is this times the difference in pressure, divided by the thickness. It leaves out other paths and tops, tunnelling, the film's own motion and any change in the film on heating. It's therefore uncertain by a power of ten at best, and by many where the barrier is high, the film is cold or the cells differ.", "median_log10_of_mol_per_m_s_Pa": {"25 °C": {"r²SCAN+rVV10": -17.7, "rev-vdW-DF2": -19.4, "PBE0-D3(BJ)": -17.9, "r²SCAN": -21.5}, "200 °C": {"r²SCAN+rVV10": -16.4, "rev-vdW-DF2": -17.4, "PBE0-D3(BJ)": -16.5, "r²SCAN": -18.7}, "400 °C": {"r²SCAN+rVV10": -15.7, "rev-vdW-DF2": -16.4, "PBE0-D3(BJ)": -15.8, "r²SCAN": -17.3}}, "r²SCAN+rVV10's_in_each_cell": {"25 °C": [-26.1, -17.3, -17.7, -15.1, -22.5], "200 °C": [-21.8, -16.1, -16.4, -14.7, -19.6], "400 °C": [-19.5, -15.4, -15.7, -14.3, -18.0]}}, "by_cell": {"cell 1": {"search": "The potential tried 73 windows and relaxed 55 hops among 69 sites, in 42,088 force calls. The path repeats after 12.1 Å. DFT was run at 1 of its 4 tops, and at 5 of rival paths.", "highest_top": {"energy_above_the_free_gas_eV": {"r²SCAN+rVV10": 0.61, "rev-vdW-DF2": 0.64, "PBE0-D3(BJ)": 0.61, "r²SCAN": 0.85}, "r²SCAN+rVV10": {"it_is": "a converged saddle", "zero-point_energy_above_the_free_gas's_eV": 0.08, "gas's_wavenumbers_per_cm": ["soft", 210, 220, 260, 410, 1310, 1320, 1340, 1550, 1550, 3030, 3130, 3150, 3200], "gas's_bonds_Å": [1.085, 1.089, 1.089, 1.092], "nearest_contacts_Å": "H···H 2.03, H···H 2.10, H···H 2.16, H···H 2.18, H···H 2.31, H···H 2.32", "gas's_Bader_charge": 0.0, "from_its_centre_to_the_untouched_film's_nearest_atom_Å": 1.69, "film's_largest_move_Å": "H 1.22", "film's_strain_energy_eV": 0.58, "film's_bonds_changed": "none", "gas's_atoms_from_its_centre_Å": "C 0.00 0.00 0.00; H -0.05 -1.07 0.17; H 0.93 0.26 -0.52; H -0.03 0.51 0.96; H -0.85 0.32 -0.60", "film's_atoms_within_4_Å_of_that_centre": "H -2.21 -0.69 0.77; H 0.26 2.54 0.27; H 2.26 -1.24 -0.20; H 0.09 2.24 -1.48; H -0.37 -2.79 -0.99; H 1.70 -2.22 1.17; C -0.01 2.99 -0.69; H -2.06 -2.25 -0.91; H -3.10 0.78 0.35; H 2.91 1.25 0.64; C -3.10 -0.11 0.99; C 2.59 -1.89 0.62; C -1.39 -3.11 -0.78; O -1.52 -2.66 2.04; H 3.21 -1.29 1.28; H 0.97 1.72 3.37; H 0.73 3.78 -0.90"}}, "barrier_to_diffusion_eV": {"r²SCAN+rVV10": 0.82, "rev-vdW-DF2": 0.8, "PBE0-D3(BJ)": 0.82, "r²SCAN": 0.84}, "the_step_across_that_top_in_r²SCAN+rVV10": {"gas's_move_Å": 4.8, "film's_largest_move_Å": 1.8, "smallest_ring_found_that_the_gas_passes_through": "our search found none, but can miss a large one", "top_above_the_minima_on_its_two_sides,_at_the_relaxations'_settings_eV": [0.6, 0.75]}}, "cell 2": {"search": "The potential tried 71 windows and relaxed 30 hops among 47 sites, in 21,781 force calls. The path repeats after 17.4 Å. DFT was run at 4 of its 10 tops, and at 1 of rival paths.", "highest_top": {"energy_above_the_free_gas_eV": {"r²SCAN+rVV10": 0.12, "rev-vdW-DF2": 0.19, "PBE0-D3(BJ)": 0.14, "r²SCAN": 0.37}, "r²SCAN+rVV10": {"it_is": "a converged saddle", "zero-point_energy_above_the_free_gas's_eV": 0.07, "gas's_wavenumbers_per_cm": [100, 190, 210, 260, 310, 1310, 1320, 1330, 1540, 1550, 3030, 3140, 3140, 3210], "gas's_bonds_Å": [1.084, 1.09, 1.091, 1.091], "nearest_contacts_Å": "H···H 2.23, H···H 2.34, H···O 2.36, H···H 2.51, H···H 2.56, H···H 2.56", "gas's_Bader_charge": -0.01, "from_its_centre_to_the_untouched_film's_nearest_atom_Å": 2.17, "film's_largest_move_Å": "H 1.28", "film's_strain_energy_eV": 0.2, "film's_bonds_changed": "none", "gas's_atoms_from_its_centre_Å": "C 0.00 0.00 0.00; H 0.28 0.09 -1.05; H 0.20 -1.02 0.32; H -1.06 0.22 0.12; H 0.58 0.70 0.60", "film's_atoms_within_4_Å_of_that_centre": "H 2.45 -0.43 1.02; H -0.43 -0.18 2.78; H -0.16 2.58 -1.53; H 2.95 0.69 -0.25; O -0.23 -2.33 -1.96; O -2.02 -0.35 -2.27; H 1.23 0.47 2.83; O -0.23 2.74 1.47; C 0.22 0.56 3.25; C 3.29 -0.13 0.39; Si -1.51 -1.80 -2.78; H 3.51 -0.99 -0.26; O 1.84 -3.20 -0.60; H -2.78 2.34 -0.91; Si -0.35 2.28 3.04; C -0.22 3.63 -1.24; Si 1.23 -3.04 -2.10; Si 0.40 3.84 0.47"}}, "barrier_to_diffusion_eV": {"r²SCAN+rVV10": 0.4, "rev-vdW-DF2": 0.44, "PBE0-D3(BJ)": 0.41, "r²SCAN": 0.41}, "the_step_across_that_top_in_r²SCAN+rVV10": {"gas's_move_Å": 5.6, "film's_largest_move_Å": 1.3, "smallest_ring_found_that_the_gas_passes_through": "Si₉O₉", "top_above_the_minima_on_its_two_sides,_at_the_relaxations'_settings_eV": [0.26, 0.4]}}, "cell 3": {"search": "The potential tried 71 windows and relaxed 72 hops among 71 sites, in 44,702 force calls. The path repeats after 12.3 Å. DFT was run at 4 of its 6 tops, and at 10 of rival paths.", "highest_top": {"energy_above_the_free_gas_eV": {"r²SCAN+rVV10": 0.13, "rev-vdW-DF2": 0.23, "PBE0-D3(BJ)": 0.15, "r²SCAN": 0.35}, "r²SCAN+rVV10": {"it_is": "the highest of a few structures that were relaxed across the path, as no saddle converged near the proposed one", "zero-point_energy_above_the_free_gas's_eV": 0.07, "gas's_wavenumbers_per_cm": ["soft", 180, 200, 230, 380, 1310, 1320, 1330, 1550, 1550, 3020, 3130, 3140, 3160], "gas's_bonds_Å": [1.088, 1.089, 1.091, 1.092], "nearest_contacts_Å": "H···H 2.15, H···H 2.29, H···H 2.34, H···O 2.47, H···H 2.48, H···H 2.51", "gas's_Bader_charge": 0.0, "from_its_centre_to_the_untouched_film's_nearest_atom_Å": 1.77, "film's_largest_move_Å": "H 1.39", "film's_strain_energy_eV": 0.21, "film's_bonds_changed": "none", "gas's_atoms_from_its_centre_Å": "C 0.00 0.00 0.00; H -0.87 -0.37 -0.54; H 0.37 -0.78 0.66; H -0.28 0.87 0.59; H 0.78 0.27 -0.72", "film's_atoms_within_4_Å_of_that_centre": "H -2.23 1.45 -0.10; H 0.38 -2.58 -0.77; H 0.19 -1.60 -2.23; H 2.08 1.21 1.43; H -2.50 -1.20 1.20; H -2.01 1.43 -1.86; H 2.60 -0.46 1.70; C 0.70 -2.47 -1.81; C 2.33 0.47 2.20; O -0.39 1.10 3.05; C -2.73 1.59 -1.06; H 1.77 -2.30 -1.81; Si 0.95 0.23 3.40; H 2.98 -0.39 -1.87; O 0.52 -1.35 3.51; H 1.47 -3.31 1.40; H 0.69 3.56 1.66"}}, "barrier_to_diffusion_eV": {"r²SCAN+rVV10": 0.4, "rev-vdW-DF2": 0.41, "PBE0-D3(BJ)": 0.39, "r²SCAN": 0.37}, "the_step_across_that_top_in_r²SCAN+rVV10": {"gas's_move_Å": 0.1, "film's_largest_move_Å": 0.3, "top_above_the_minima_on_its_two_sides,_at_the_relaxations'_settings_eV": [0.38, 0.38]}}, "cell 4": {"search": "The potential tried 72 windows and relaxed 44 hops among 78 sites, in 26,293 force calls. The path repeats after 12.3 Å. DFT was run at 4 of its 9 tops, and at 4 of rival paths.", "highest_top": {"energy_above_the_free_gas_eV": {"r²SCAN+rVV10": 0.0, "rev-vdW-DF2": 0.05, "PBE0-D3(BJ)": 0.02, "r²SCAN": 0.22}, "r²SCAN+rVV10": {"zero-point_energy_above_the_free_gas's_eV": 0.06, "gas's_wavenumbers_per_cm": [110, 140, 160, 190, 270, 1310, 1310, 1320, 1540, 1550, 3030, 3140, 3160, 3180], "gas's_bonds_Å": [1.087, 1.089, 1.09, 1.091], "nearest_contacts_Å": "H···H 2.02, H···H 2.35, H···H 2.37, H···H 2.38, H···H 2.42, H···O 2.46", "gas's_Bader_charge": 0.0, "from_its_centre_to_the_untouched_film's_nearest_atom_Å": 1.98, "film's_largest_move_Å": "H 0.99", "film's_strain_energy_eV": 0.15, "film's_bonds_changed": "none", "gas's_atoms_from_its_centre_Å": "C 0.00 0.00 0.00; H 0.04 -0.54 0.95; H 1.01 0.22 -0.35; H -0.55 0.93 0.14; H -0.51 -0.60 -0.74", "film's_atoms_within_4_Å_of_that_centre": "H 1.76 -2.04 -0.47; H -2.24 -0.36 -1.75; H 2.23 1.25 1.54; H 2.24 -0.47 1.95; H -1.88 1.35 -1.99; H -0.33 2.27 2.08; H 1.24 0.65 2.89; H 0.42 -3.19 -0.39; C 2.20 0.54 2.38; C 1.28 -2.87 -0.99; C -2.69 0.61 -1.99; H -1.48 2.94 0.92; O -3.30 0.74 0.73; O -0.79 -1.93 -2.80; H -2.53 -2.41 0.41; O -2.41 -0.91 2.59; Si 0.78 -2.40 -2.69; C -1.06 3.07 1.92; O 1.69 -1.16 -3.22; H 3.36 0.51 -1.77"}}, "barrier_to_diffusion_eV": {"r²SCAN+rVV10": 0.24, "rev-vdW-DF2": 0.29, "PBE0-D3(BJ)": 0.3, "r²SCAN": 0.31}, "the_step_across_that_top_in_r²SCAN+rVV10": {"gas's_move_Å": 3.0, "film's_largest_move_Å": 1.1, "smallest_ring_found_that_the_gas_passes_through": "our search found none, but can miss a large one", "top_above_the_minima_on_its_two_sides,_at_the_relaxations'_settings_eV": [0.06, 0.22]}}, "cell 5": {"search": "The potential tried 74 windows and relaxed 48 hops among 112 sites, in 39,581 force calls. The path repeats after 12.1 Å. DFT was run at 3 of its 12 tops, and at 13 of rival paths.", "highest_top": {"energy_above_the_free_gas_eV": {"r²SCAN+rVV10": 0.39, "rev-vdW-DF2": 0.53, "PBE0-D3(BJ)": 0.45, "r²SCAN": 0.66}, "r²SCAN+rVV10": {"it_is": "a structure that was relaxed across the path, where the energy was still rising", "zero-point_energy_above_the_free_gas's_eV": 0.08, "gas's_wavenumbers_per_cm": [150, 170, 230, 300, 390, 1310, 1330, 1330, 1550, 1550, 3030, 3130, 3160, 3180], "gas's_bonds_Å": [1.088, 1.088, 1.089, 1.092], "nearest_contacts_Å": "H···H 2.01, H···H 2.19, H···H 2.30, H···H 2.36, H···H 2.42, H···O 2.53", "gas's_Bader_charge": 0.01, "from_its_centre_to_the_untouched_film's_nearest_atom_Å": 1.4, "film's_largest_move_Å": "H 2.26", "film's_strain_energy_eV": 0.46, "film's_bonds_changed": "none", "gas's_atoms_from_its_centre_Å": "C 0.00 0.00 0.00; H -1.00 -0.26 0.36; H -0.05 0.33 -1.04; H 0.64 -0.88 0.10; H 0.41 0.81 0.61", "film's_atoms_within_4_Å_of_that_centre": "H -1.78 1.59 0.22; H -0.72 -1.85 -1.86; O -0.08 -1.32 2.67; H -0.18 1.91 2.40; O 2.42 -0.44 -1.84; C -0.01 -1.70 -2.68; H -0.17 -0.70 -3.10; C -1.87 2.66 0.12; H 1.51 1.43 2.60; Si 1.75 -1.88 -2.16; C 0.54 1.49 3.10; H -1.28 3.14 0.91; O -0.53 -3.31 1.04; O 1.97 -2.81 -0.85; Si 0.00 -0.12 3.77; Si -0.91 -2.71 2.50; Si -1.36 3.31 -1.53; H 2.94 -0.83 2.45; H 3.70 1.25 0.50; O 0.26 3.53 -1.72; O 2.56 2.21 -2.04; H -3.01 -1.53 2.09; Si 3.42 0.83 -1.88"}}, "barrier_to_diffusion_eV": {"r²SCAN+rVV10": 0.65, "rev-vdW-DF2": 0.77, "PBE0-D3(BJ)": 0.7, "r²SCAN": 0.68}}}, "notes_on_the_results": {"doubts": ["Across cell 3's highest top the gas's centre moves only 0.1 Å, so there it only turns or shifts, and a lower path may avoid that.", "In cell 3, r²SCAN+rVV10 confirmed no saddle at 1 of the path's tops, and slid well aside and below the proposal there, so the value may be too low.", "The search in cell 3 stopped at its limit, so a lower path is more likely to have been missed there.", "In cell 4, r²SCAN+rVV10 confirmed no saddle at 1 of the path's tops, and slid well aside and below the proposal there, so the value may be too low.", "The relaxations from the two sides of cell 5's highest top ended in about the same place, so DFT hasn't shown what it joins.", "At cell 5's highest top, no saddle was accepted, and the energy was still rising along the proposed direction, so that value could be too low or too high.", "In cell 5, r²SCAN+rVV10 confirmed no saddle at 1 of the path's tops, and slid well aside and below the proposal there, so the value may be too low.", "In cell 5, r²SCAN+rVV10 failed at 3 of the proposed tops, which the path then had to avoid, so it may be too high."]}, "run_times": ["r²SCAN+rVV10 relaxation and vibrations of the free gas, in VASP (5 atoms): 632 s on 16 vCPUs (Intel Xeon).", "single points in r²SCAN+rVV10, then rev-vdW-DF2, then r²SCAN, then PBE0-D3(BJ), in VASP, 16 runs (5 to 149 atoms): 166 to 2,418 s each on 16 vCPUs (AMD EPYC, Intel Xeon).", "r²SCAN+rVV10 relaxation of the film alone, in VASP, 12 runs (144 atoms): 234 to 1,239 s each on 16 vCPUs (AMD EPYC, Intel Xeon).", "the search for sites and paths with the learned potential PET-MAD-S 1.6, 5 runs (149 atoms): 4,999 to 10,520 s each on 16 vCPUs (AMD EPYC).", "r²SCAN+rVV10 relaxation of the gas at a site, in VASP, 20 runs (149 atoms): 155 to 710 s each on 16 vCPUs (AMD EPYC, Intel Xeon).", "r²SCAN+rVV10 search for the saddle at a top, in VASP, 49 runs (149 atoms): 348 to 4,318 s each on 16 vCPUs (AMD EPYC, Intel Xeon).", "r²SCAN+rVV10 relaxations from both sides of the highest top, in VASP, 5 runs (149 atoms): 969 to 2,517 s each on 16 vCPUs (AMD EPYC, Intel Xeon).", "single points in r²SCAN+rVV10, in VASP, 10 runs (144 atoms): 298 to 562 s each on 16 vCPUs (AMD EPYC, Intel Xeon).", "r²SCAN+rVV10 vibrations of the gas in the held film, in VASP, 10 runs (149 atoms): 1,247 to 2,122 s each on 16 vCPUs (AMD EPYC, Intel Xeon)."]}